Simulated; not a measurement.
{"formula": "CaSb10O10S6", "space_group": "C2/c", "property": "relaxed structure and formation energy", "method": {"name": "r²SCAN", "program": "our DFT code", "known_error": "On oxides and halides in our tests, it missed measured formation enthalpies by 0.07 eV per atom and volumes by 1% on average. Its competing phases and elements may have used one too. Put on one zero, their energies agreed within 0.13 meV per atom in nine of ten, but about one magnetic run in fifty ended in another state."}, "notes": ["A learned potential took the relaxation's first steps, and DFT finished it. No distortion of lower symmetry was looked for, except any that an order of spins or orbitals brings, so the crystal may be unstable against one.", "The values with spin–orbit coupling rest on a further run, with no atom moved. All the others leave it out. In our tests on six compounds, our DFT code and VASP differed by 0.01 eV per atom on average in the coupling's effect on the formation energy.", "The hull is built from a list of measured and predicted phases of these elements, in the same method. Most of those were relaxed by a learned potential and then loosely by DFT, which in a few left the potential's cell as it was.", "A label such as Sb1 counts that element's sites, in the structure's order.", "Our list of phases has no other structure of this formula, so none was compared.", "The gap in r²SCAN is typically 20 to 30% too narrow, by our tests."], "structure": {"cell": {"a": 25.599, "b": 5.721, "c": 17.142, "beta": 117.58}, "sites": [["Ca", "4e", 0, 0.0513, 0.25], ["Sb", "8f", 0.0484, 0.4932, 0.9096], ["Sb", "8f", 0.0601, 0.056, 0.0836], ["Sb", "8f", 0.097, 0.3885, 0.7501], ["Sb", "8f", 0.1638, 0.1131, 0.4503], ["Sb", "8f", 0.2261, 0.4095, 0.1324], ["O", "8f", 0.0242, 0.1698, 0.4815], ["O", "8f", 0.0298, 0.3844, 0.1796], ["O", "8f", 0.0438, 0.1439, 0.6637], ["O", "8f", 0.0615, 0.2808, 0.8251], ["O", "8f", 0.0824, 0.2451, 0.3717], ["S", "8f", 0.1723, 0.0722, 0.3119], ["S", "8f", 0.1751, 0.2533, 0.6417], ["S", "8f", 0.2043, 0.4836, 0.9742]], "relaxed_in": "r²SCAN", "before_relaxation": {"source": "a measured one from the Crystallography Open Database", "space_group": "C2/c", "cell": {"a": 25.37, "b": 5.654, "c": 16.87, "beta": 117.58}, "sites": [["Ca", "4e", 0, 0.0531, 0.25], ["Sb", "8f", 0.0483, 0.4908, 0.9119], ["Sb", "8f", 0.0605, 0.0603, 0.0843], ["Sb", "8f", 0.0981, 0.3904, 0.7522], ["Sb", "8f", 0.1645, 0.1141, 0.4518], ["Sb", "8f", 0.2275, 0.399, 0.1342], ["O", "8f", 0.0242, 0.1706, 0.4824], ["O", "8f", 0.0309, 0.385, 0.1792], ["O", "8f", 0.0451, 0.1469, 0.6657], ["O", "8f", 0.0612, 0.2796, 0.8264], ["O", "8f", 0.0841, 0.2499, 0.3742], ["S", "8f", 0.1723, 0.0718, 0.311], ["S", "8f", 0.1756, 0.2627, 0.6437], ["S", "8f", 0.2045, 0.4799, 0.9739]]}}, "values": {"formation_energy_eV_per_atom": -1.173, "energy_above_hull_meV_per_atom": 0, "cohesive_energy_eV_per_atom": 3.9, "band_gap_eV": 2.03, "gap_is_direct": false, "least_direct_gap_eV": 2.05, "density_g_per_cm3": 4.81, "volume_Å3_per_atom": 20.6, "magnetic_order": "none", "formation_energy_with_spin_orbit_eV_per_atom": -1.161, "band_gap_with_spin_orbit_eV": 1.99, "least_direct_gap_with_spin_orbit_eV": 2.0, "dimensions_of_bonding": 3, "is_polar": false, "nearest_neighbours_Å": {"Sb–O": 1.97, "Sb–S": 2.38, "Ca–O": 2.42}, "neighbours": {"Ca": "8 O at 2.42 to 2.55 Å [distorted CaO₈ triangular dodecahedron]", "Sb1": "4 O (3 at 1.99 to 2.03 and 1 at 2.52 Å) [SbO₃ trigonal pyramid; 1 more O at 2.90 Å]", "Sb2": "4 O (1 at 1.97, 2 at 2.02 and 1 at 2.83 Å), 1 Sb at 3.15 Å and 1 S at 3.17 Å [1 more S at 3.63 Å]", "Sb3": "3 O (1 at 1.98, 1 at 2.03 and 1 at 2.05 Å) and 1 S at 3.14 Å [SbO₃ trigonal pyramid; 1 more O at 3.10 Å]", "Sb4": "1 O at 2.03 Å and 4 S (2 at 2.48 to 2.49 and 2 at 3.09 to 3.26 Å) [SbOS₂ trigonal pyramid; 1 more S at 3.54 Å]", "Sb5": "3 S (1 at 2.38, 1 at 2.50 and 1 at 2.54 Å) [SbS₃ trigonal pyramid]", "O1": "3 Sb (2 at 2.02 and 1 at 2.52 Å, the nearest two 102° apart)", "O2": "3 Sb (1 at 2.00, 1 at 2.05 and 1 at 2.83 Å, the nearest two 120° apart) and 1 Ca at 2.55 Å", "O3, O4 and O5": "2 Sb at 1.97 to 2.03 Å (122 to 128° apart) and 1 Ca at 2.42 to 2.50 Å", "S1 and S3": "3 Sb (2 at 2.48 to 2.54 and 1 at 3.09 to 3.14 Å, the nearest two 102° apart)", "S2": "3 Sb (1 at 2.38, 1 at 3.17 and 1 at 3.26 Å)"}, "shortest_distances_of_other_pairs_Å": {"Ca–Sb": 3.53}, "lowest_mixture_of_other_formulas": [{"formula": "Sb2OS2", "space_group": "P-1", "share_of_atoms": 0.556, "formation_energy_eV_per_atom": -0.678, "structure_is_from": "the Materials Project"}, {"formula": "Sb2O3", "space_group": "Fd-3m", "share_of_atoms": 0.216, "formation_energy_eV_per_atom": -1.406, "structure_is_from": "the Materials Project"}, {"formula": "Ca2Sb2O7", "space_group": "Imma", "share_of_atoms": 0.204, "formation_energy_eV_per_atom": -2.36, "structure_is_from": "the Materials Project"}, {"formula": "Sb", "share_of_atoms": 0.025}], "energy_above_that_mixture_meV_per_atom": -12}, "measured": ["Measured at an unlisted temperature: a = 25.370 Å, b = 5.654 Å, c = 16.870 Å and β = 117.58° (Nakai et al., Acta Crystallographica B, 1978; COD 9011196). The relaxed volume is 3.7% larger. In the measured cell, the relaxed fractional coordinates put every atom within 0.07 Å of its measured place.", "Measured: density 4.8 g/cm³ (sarabauite, directly measured, natural mineral).", "Measured: density 4.99 g/cm³ (sarabauite, calculated from X-ray cell).", "Measured: density 4.99 g/cm³ (sarabauite, X-ray density from cell).", "Measured: volume 19.86 Å³/atom (diffraction)."], "notes_on_the_results": {"notes": ["Through its 8 O, Ca shares edges with 6 Sb, and corners with 6 Sb. Through its 0 to 4 O and 0 to 4 S, each Sb shares edges with 0 to 1 Ca and 0 to 3 Sb, and corners with 0 to 1 Ca and 2 to 6 Sb (Sb–O/S–Sb 85 to 153°).", "The formation energy is relative to fcc Ca, rhombohedral Sb, O₂ molecules and orthorhombic S₈.", "The relaxed crystal is itself among the listed phases, one from the Materials Project, and the Materials Project or the COD lists a sample in its space group.", "No moments survive from a start with parallel spins.", "The band gap is indirect, from a point near k = (0.7, 0.45, −0.07) to a point near k = (0.06, 0.43, −0.11). At their nearest, the two edges' k-points lie 0.16 Å⁻¹ apart. The least direct gap lies at the zone-boundary point k = (0.5, 0.5, 0). Here k is in the reciprocal axes of the conventional cell."]}, "run_times": {"relaxation_and_ground_state": ["The learned potential PET-MAD, first guess at the structure, which DFT may not use (54 atoms): 20 s on 4 vCPUs (AMD EPYC).", "Our DFT code, r²SCAN single point, 3 runs (54 atoms): from 15 s (12 k-points) to 28 s (12 k-points, spin-polarised) on 16 vCPUs (AMD EPYC), summing to 69 s.", "Our DFT code, r²SCAN relaxation (54 atoms, 12 k-points, 9 steps): 49 s on 16 vCPUs (AMD EPYC).", "Our DFT code, r²SCAN single point with band energies, 3 runs (54 atoms, 12 k-points): from 22 s (bands at 15 k-points) to 48 s (bands at 32 k-points) on 16 vCPUs (AMD EPYC), summing to 1.9 min.", "Our DFT code, r²SCAN+SOC single point with band energies (54 atoms, 12 k-points, bands at 13 k-points): 93 s on 16 vCPUs (AMD EPYC).", "Together these used 89 vCPU-minutes."]}}